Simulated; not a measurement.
{"formula": "CaAuGa3", "space_group": "I4mm", "property": "electric field gradients and quadrupole couplings", "method": {"name": "r²SCAN", "program": "dft", "known_error": "These runs use's own PAW data, which differ from the ground state's."}, "notes": ["The gradients are for atoms at rest. Vzz is the tensor's principal value of largest size. A coupling is the size of eQVzz/h, for the isotope's tabulated quadrupole moment Q (Stone, IAEA, INDC(NDS)-0833, 2021). A site's number counts its element's sites in the structure's order.", "Spin–orbit coupling is left out, which can move the gradients at and beside Au. In our tests it moved some heavy elements' by next to nothing, and Bi's in Bi₂Se₃ by over half."], "caution": "Some of these results are doubtful; see the notes after them.", "structure": {"cell": {"a": 4.155, "c": 11.453}, "sites": [["Ca", "2a", 0, 0, 0], ["Au", "2a", 0, 0, 0.3919], ["Ga", "2a", 0, 0, 0.6121], ["Ga", "4b", 0, 0.5, 0.2495]], "relaxed_in": "r²SCAN", "starting_structure": "a guess, made by putting other elements into another crystal's structure, and relaxing or resizing it with learned potentials"}, "values": {"sites": {"Ca": {"Vzz_1e21_V_per_m2": 2.07, "asymmetry": 0.0, "isotope": "43Ca", "quadrupole_coupling_size_MHz": 2.04, "highest_NQR_line_MHz": 0.437}, "Au": {"Vzz_1e21_V_per_m2": -17.6, "asymmetry": 0.0, "Vzz_axis": "along c (towards a neighbouring Ga)", "isotope": "197Au", "quadrupole_coupling_size_MHz": 233, "highest_NQR_line_MHz": 117}, "Ga1": {"Vzz_1e21_V_per_m2": -3.66, "asymmetry": 0.0, "isotope": "69Ga", "quadrupole_coupling_size_MHz": 15.1, "highest_NQR_line_MHz": 7.57}, "Ga2": {"Vzz_1e21_V_per_m2": -4.62, "asymmetry": 0.23, "isotope": "69Ga", "quadrupole_coupling_size_MHz": 19.1, "highest_NQR_line_MHz": 9.64}}}, "ground_state": {"method": "r²SCAN", "program": "dft", "energy_above_hull_meV_per_atom": 0, "magnetic_order": "none"}, "notes_on_the_results": {"notes": ["At Au, a coarser mesh of k-points changes the gradient by 5%.", "By Löwdin's projections in the DFT code, Au's d orbitals hold 9.57 electrons, and dxy + dx²−y² − (dxz + dyz)/2 − dz² is +0.02, with z along the axis of Vzz. These counts move charge from anions to cations, so they compare only between sites with like neighbours, and to about 0.03 electron. A positive imbalance makes Vzz more positive, but uneven p orbitals, which aren't counted, often outweigh it.", "The gradient at Au is less sure than the known error says. Those of linear gold(I) were 11 to 38% too small, and those of square-planar gold(III) up to 1.9 mm/s off, most of all where the measured one is near zero.", "At Ca, Ga1 and Ga2, a coarser mesh of k-points may change the gradient by up to a quarter, or by 0.04 × 10²¹ V/m² where it is small."]}, "run_times": {"this_property": ["r²SCAN single point with electric field gradients (5 atoms, 4,000 k-points): 96 s on 4 vCPUs (Intel Xeon).", "r²SCAN single point with electric field gradients on a coarser k-mesh as a check (5 atoms, 1,944 k-points): 23 s on 4 vCPUs (Intel Xeon).", "r²SCAN single point (5 atoms, 864 k-points): 19 s on 4 vCPUs (AMD EPYC).", "Together these used 9.2 vCPU-minutes."]}}